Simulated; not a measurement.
{"formula": "Sr2EuBiO6", "space_group": "R-3", "property": "magnetic ordering temperature, exchange couplings and magnons", "method": {"name": "r²SCAN+U (U = 5.4 eV on Eu) linear response, with a classical Monte Carlo", "program": "The DFT code and UppASD 6.0.2", "known_error": "Our tests had too few crystals with such spins to give its error."}, "notes": ["These values belong to the calculated collinear order, which may well not be the real one, and another order would have others.", "The spins are turned slightly, with all the electrons free to relax, and the energy is mapped on E = −Σ J e·e over pairs of unit vectors, so a positive J favours parallel spins.", "The response is on a k-mesh of 125 points, with 112 empty bands and a smearing of 0.05 eV.", "The values leave out spin–orbit coupling.", "The remaining notes are on the crystal's structure and ground state.", "r²SCAN puts Eu's filled 4f levels too high, which narrows the gap of a compound of divalent Eu or closes it, and its volume can be 5% too small. It also binds trivalent Eu too weakly, by about 0.6 eV for each Eu atom beyond its usual error, in our test against measurement.", "Beside the open 4f shell of trivalent Ce, Eu or Yb, the gap in r²SCAN usually opens at the 4f levels, and was 4 to 8 times too narrow in our tests on five oxides.", "r²SCAN can choose the wrong magnetic order, or give one to a crystal that really has none."], "caution": "Some of these results are doubtful; see the notes after them.", "values": {"curie_temperature_K": null}, "structure": {"cell": {"a": 6.064, "c": 14.449}, "sites": [["Sr", "6c", 0, 0, 0.2602], ["Eu", "3a", 0, 0, 0], ["Bi", "3b", 0, 0, 0.5], ["O", "18f", 0.0228, 0.4232, 0.2507]], "relaxed_in": "r²SCAN", "starting_structure": "a calculated one from the Alexandria database"}, "ground_state": {"method": "r²SCAN", "program": "dft", "energy_above_hull_meV_per_atom": 16, "magnetic_order": "ferromagnetic", "kind_of_order_is_decided_in_this_method": false}, "notes_on_the_results": {"notes": ["In this calculation it is an insulator. Its spins are Eu 6.00 μB, with what they induce around them.", "No coupling reaches 0.01 meV, so its spins are as good as free, and there are no values.", "In our tests this response put near neighbours' couplings up to about 4 meV too far in favour of the order that it started from. With couplings as weak as these, that can decide whether the order is stable, and raise its temperature and its magnons' energies and speeds.", "The remaining notes are on the crystal's structure and ground state.", "The crystal lies 16 meV per atom above another structure of this formula, one from the Materials Project in space group P2_1/c.", "Its Eu has a moment of about 6 μB, which marks it as trivalent, or nearly so. The real trivalent ion has no moment in its ground state, since its orbital moment, which is left out here, cancels its spin. r²SCAN also puts its one empty majority-spin 4f level at or just above the Fermi level, which closes any real gap or makes it far too narrow.", "The magnetic order is undecided, since the lowest states are too close to rank with confidence.", "The gap depends on the order: in r²SCAN and on the same k-points, another state, with opposed spins and no net moment, has a gap that is 0.16 eV wider."]}, "run_times": {"this_property": ["r²SCAN+U single point (10 atoms, 98 k-points, spin-polarised, light settings): 17 s on 4 vCPUs (Intel Xeon).", "r²SCAN+U single point with exchange couplings (10 atoms, 5×5×5 k-mesh, spin-polarised): 29 s on 16 vCPUs (AMD EPYC).", "Together these used 8.9 vCPU-minutes."]}}